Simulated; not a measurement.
{"formula": "ZrS1.872O0.128", "space_group": "P-3m1", "property": "random alloy", "of": {"alloy": "Zr(S1-xOx)2", "x": 0.064}, "method": {"name": "r²SCAN+rVV10 on a special quasirandom cell of 117 atoms, at 0 K and without the entropy of mixing; the gap is HSE06's without spin–orbit coupling, self-consistent on one k-point, plus what a dense mesh adds in the end members, and with degenerate band edges averaged", "program": "The DFT code, and icet 4.0 for the arrangement", "known_error": "In our tests on 150 semiconductors to which it gave 1 to 4 eV, HSE06 missed the measured gap by 0.3 eV on average, and was up to about 1 eV too narrow in ionic ones."}, "notes": ["A point with no name holds a band edge of an end member, and in the alloy may lie on a valley's slope.", "In our tests two codes' mixing energies differed by up to 1.3 meV per atom, which here would be 0.03 eV in the interaction parameter.", "The cell holds only 5 O atoms, so it is a rough stand-in for a random alloy, above all for the bowing.", "The distances are means over each shared site's 3 nearest atoms.", "Our list of phases has no other structure of this formula, so none was compared.", "Coordinates of k are in the reciprocal axes of the conventional cell."], "values": {"band_gap_eV": 1.82, "band_gap_with_spin_orbit_eV": 1.82, "gap_type": "indirect", "valence_top_at": "near k = (0.06, 0.03, 0)", "conduction_bottom_at": "L", "least_direct_gap_at_the_points_calculated_eV": 2.66, "gaps_to_the_conduction_edge_at_other_points_eV": {"M": 1.97, "near k = (0, 0.35, 0.33)": 2.0}, "bowing_at_this_x_eV": 2.64, "end_members_gaps_in_this_structure_eV": {"ZrS2": 1.67, "ZrO2": 5.53}, "mixing_energy_meV_per_atom": 8.4, "interaction_parameter_eV_per_shared_site": 0.209, "formation_energy_eV_per_atom": -1.896, "density_g_per_cm3": 3.77, "volume_Å3_per_atom": 22.53, "volume_above_vegards_law_percent": 1.5, "mean_nearest_neighbour_distances_Å": {"Zr–S": 2.57, "Zr–O": 2.12}}, "structure": {"cell": {"a": 3.643, "c": 5.882}, "sites": [["Zr", "1a", 0, 0, 0], [{"S": 0.936, "O": 0.064}, "2d", "1/3", "2/3", 0.2395]], "relaxed_in": "r²SCAN+rVV10", "starting_structure": "one between the relaxed ZrS2 and ZrO2, both begun in the structure of ZrS2, which is a calculated one from the Materials Project"}, "ground_state": {"method": "r²SCAN+rVV10", "program": "dft", "energy_above_hull_meV_per_atom": 34}, "notes_on_the_results": {"notes": ["The bowing is of the gap from near k = (0.06, 0.03, 0) to L, which is 1.67 eV in ZrS2 and 6.44 in ZrO2.", "Among measured and predicted phases the hull is of ZrS2 (P-3m1) and ZrOS (P2_13), and lies 26 meV per atom below the end members in this structure, from which the mixing energy is taken.", "The structure is the supercell's average, in ZrS2's symmetry, and the atoms lie up to 0.74 Å from its sites. A learned potential took the relaxation's first steps, and DFT finished it.", "The formation energy is relative to ω-Zr (lower in r²SCAN+rVV10 than its usual form), orthorhombic S₈ and O₂ molecules."]}, "run_times": {"this_property": ["r²SCAN+rVV10 single point, 5 runs (3 atoms): from 5 s (144 k-points, spin-polarised) to 8 s (312 k-points) on 4 vCPUs (AMD EPYC), summing to 32 s.", "r²SCAN+rVV10 relaxation, 6 runs (3 atoms): from 7 s (144 k-points, 7 steps) to 9 s (240 k-points, 7 steps) on 4 vCPUs (AMD EPYC), summing to 48 s.", "r²SCAN+rVV10 relaxation (117 atoms, 2×2×2 k-mesh, 6 steps): 2.8 min on 16 vCPUs (AMD EPYC).", "r²SCAN+rVV10 single point with band energies, 7 runs (3 atoms): from 4 s (240 k-points, bands at 32 k-points) to 7 s (240 k-points, bands at 194 k-points) on 4 vCPUs (AMD EPYC), summing to 40 s.", "r²SCAN+rVV10 single point with band energies (117 atoms, 1 k-point, bands at 22 k-points): 2.2 min on 16 vCPUs (AMD EPYC).", "The learned potential PET-MAD, first guess at the structure, which DFT may not use (3 atoms): 9 s on 4 vCPUs (AMD EPYC).", "The learned potential PET-MAD, relaxations of the shaken end members, with the choice of their supercell (117 atoms): 48 s on 4 vCPUs (Intel Xeon).", "HSE06 single point with band energies, 4 runs (3 atoms, bands at 10 k-points): from 7 s (144 k-points) to 12 s (288 k-points) on 16 vCPUs (AMD EPYC), summing to 40 s.", "icet and the learned potential PET-MAD, search for a special quasirandom structure, and its relaxation to start DFT from (117 atoms): 77 s on 4 vCPUs (Intel Xeon).", "r²SCAN+rVV10+SOC single point with band energies, 2 runs (3 atoms, 39 k-points, bands at 10 k-points): 8 to 10 s each on 4 vCPUs (AMD EPYC).", "HSE06 single point with unfolded bands (117 atoms, 1 k-point, bands at 6 k-points): 48 min on 32 vCPUs (AMD EPYC).", "Together these used 27 vCPU-hours.", "Its runs, timed or not, include those on its pure end members."]}}